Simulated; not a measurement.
{"formula": "LiZnAlF6", "space_group": "P-31c", "property": "spin–orbit splittings at the band edges", "method": {"name": "r²SCAN with spin–orbit coupling", "program": "dft", "known_error": "In our tests on 11 semiconductors with no atom heavier than tellurium, r²SCAN's split-off energies were typically 5% under the measured ones (in Carrier and Wei, arXiv:cond-mat/0403409), while its gaps are usually too narrow, and its spin splittings have had only one test against measurement (Sakano et al., arXiv:1205.3005)."}, "notes": ["The bands, and so the gap, were made self-consistent with spin–orbit coupling, with no atom moved.", "The crystal has an inversion, which with time reversal keeps every level twofold, so no band's spins are split.", "The remaining notes are on the crystal's structure and ground state.", "The gap of a halide in r²SCAN is typically 25 to 35% too narrow, by our tests."], "values": {"r²SCAN_gap_without_the_coupling_eV": 6.68, "r²SCAN_gap_with_the_coupling_eV": 6.66, "valence_top_at": "Γ", "conduction_bottom_at": "Γ", "valence_spin_splitting_meV": 0, "valence_spin_splitting_coefficient_α_eV_Å": 0, "conduction_spin_splitting_meV": 0, "conduction_spin_splitting_coefficient_α_eV_Å": 0}, "structure": {"cell": {"a": 5.014, "c": 8.732}, "sites": [["Li", "2b", 0, 0, 0], ["Zn", "2c", "1/3", "2/3", 0.25], ["Al", "2d", "2/3", "1/3", 0.25], ["F", "12i", 0.0325, 0.367, 0.6343]], "relaxed_in": "r²SCAN", "starting_structure": "a calculated one from the Alexandria database"}, "ground_state": {"method": "r²SCAN", "program": "dft", "energy_above_hull_meV_per_atom": 45, "magnetic_order": "none"}, "notes_on_the_results": {"notes": ["Without the coupling, neither edge is a threefold level that lies clear of the other bands, so no split-off energy is given.", "The remaining notes are on the crystal's structure and ground state.", "The crystal lies 45 meV per atom above another structure of this formula, one built by analogy with a form of LiMgAlF₆, in space group P321."]}, "run_times": {"this_property": ["r²SCAN+SOC single point with band energies (18 atoms, 75 k-points, with a search for the band edges over many further k-points): 7 s on 16 vCPUs (Intel Xeon)."]}}